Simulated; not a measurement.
{"formula": "Ba4Sr5Zn2", "space_group": "P2/m", "property": "electric field gradients and quadrupole couplings", "method": {"name": "r²SCAN", "program": "dft", "known_error": "In our tests on 74 crystals, none a known magnet or with a U, 83 quadrupole couplings lay typically 10% from the measured ones, but small ones can be far off, and in four salts with nearly degenerate d orbitals Fe's Mössbauer splittings were mostly 1.6 to 3 times too large."}, "notes": ["The gradients are for atoms at rest. Vzz is the tensor's principal value of largest size. A coupling is the size of eQVzz/h, for the isotope's tabulated quadrupole moment Q (Stone, IAEA, INDC(NDS)-0833, 2021). A site's number counts its element's sites in the structure's order.", "The remaining notes are on the crystal's structure and ground state.", "r²SCAN can give a metal moments that are too large, or that the real one lacks, and can choose the wrong order."], "caution": "Some of these results are doubtful; see the notes after them.", "structure": {"cell": {"a": 10.316, "b": 4.306, "c": 13.088, "beta": 99.74}, "sites": [["Ba", "2m", 0.3237, 0, 0.1854], ["Ba", "2m", 0.3305, 0, 0.5739], ["Sr", "1b", 0, 0.5, 0], ["Sr", "2n", 0.0425, 0.5, 0.3387], ["Sr", "2n", 0.3317, 0.5, 0.8784], ["Zn", "2n", 0.405, 0.5, 0.3906]], "relaxed_in": "r²SCAN", "starting_structure": "a calculated one from the Alexandria database"}, "values": {"sites": {"Ba1": {"Vzz_1e21_V_per_m2": -5.62, "asymmetry": 0.41, "isotope": "137Ba", "quadrupole_coupling_size_MHz": 32.1, "highest_NQR_line_MHz": 16.5}, "Ba2": {"Vzz_1e21_V_per_m2": 4.02, "asymmetry": 0.95, "isotope": "137Ba", "quadrupole_coupling_size_MHz": 23.0, "highest_NQR_line_MHz": 13.1}, "Sr1": {"Vzz_1e21_V_per_m2": -1.86, "asymmetry": 0.89, "isotope": "87Sr", "quadrupole_coupling_size_MHz": 13.7, "highest_NQR_line_MHz": 2.14}, "Sr2": {"Vzz_1e21_V_per_m2": 2.89, "asymmetry": 0.38, "isotope": "87Sr", "quadrupole_coupling_size_MHz": 21.3, "highest_NQR_line_MHz": 3.52}, "Sr3": {"Vzz_1e21_V_per_m2": -1.77, "asymmetry": 0.54, "isotope": "87Sr", "quadrupole_coupling_size_MHz": 13.0, "highest_NQR_line_MHz": 2.12}, "Zn": {"Vzz_1e21_V_per_m2": -3.49, "asymmetry": 0.03, "isotope": "67Zn", "quadrupole_coupling_size_MHz": 10.3, "highest_NQR_line_MHz": 3.09}}}, "ground_state": {"method": "r²SCAN", "program": "dft", "energy_above_hull_meV_per_atom": 59, "magnetic_order": "ferromagnetic", "kind_of_order_is_decided_in_this_method": false}, "notes_on_the_results": {"notes": ["Among the atoms of Zn, Vzz lies along 2 different directions.", "At Ba1, Ba2, Sr1, Sr2 and Sr3, a coarser mesh of k-points may change the gradient by up to a quarter, or by 0.04 × 10²¹ V/m² where it is small.", "The gradients are those of the magnetic state, whose order, uneven filling of the orbitals or slight distortion can give a site a gradient or an asymmetry that the structure's symmetry forbids. Where it makes a site's atoms differ, the largest is given. Vzz runs from −3.49 to −2.79 at Zn, from −5.62 to −5.03 at Ba1, from +2.49 to +4.02 at Ba2, from −2.04 to +2.89 at Sr2 and from −1.77 to +1.35 at Sr3. An NQR line leaves out the hyperfine field of that order, which would split it.", "Where the asymmetry is near 1, Vzz's sign and axis say little.", "The remaining notes are on the crystal's structure and ground state.", "The magnetic order is undecided, since a rougher run with opposed spins, which are slight within the atomic spheres, ended near or below parallel spins and wasn't followed up.", "A distortion to a lower symmetry shifts atoms by up to 0.07 Å, which is averaged out in the structure that is given."]}, "run_times": {"this_property": ["r²SCAN single point with electric field gradients, 2 runs (11 atoms, spin-polarised): 16 min (160 k-points) and 38 min (320 k-points) on 16 vCPUs."]}}